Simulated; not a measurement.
{"formula": "Nb5MnRu6", "space_group": "Immm", "property": "magnetic ground state among collinear orders", "method": {"name": "r²SCAN", "program": "dft", "known_error": "On metals of V to Ni other than oxides and halides in our tests, it told rightly whether a magnet has a net moment or is an antiferromagnet in 82 of 96, made strong magnets' net moments 14% too large on average, and gave moments to 13 of 22 that have no magnetic order. Its competing phases and elements may have used any of our builds. Put on one zero, their energies agreed within 0.13 meV per atom in nine of ten, but about one magnetic run in fifty ended in another state."}, "notes": ["The moments are spins alone, and a site's is that within a sphere whose radius is about 0.4 of its atom's shortest bond.", "A label such as Nb1 counts that element's sites, in the structure's order.", "Plain r²SCAN's moments in the antiferromagnetic metals that we tested were about right where the measured ones are large, but 1 to 2 μB too high where those are about 2 μB or less. Plain r²SCAN also gives moments, small or large, to many metals that have no magnetic order."], "caution": "Some of these results are doubtful; see the notes after them.", "structure": {"cell": {"a": 4.396, "b": 6.427, "c": 13.136}, "sites": [["Nb", "2a", 0, 0, 0], ["Nb", "4i", 0, 0, 0.3357], ["Nb", "4j", 0.5, 0, 0.1577], ["Mn", "2d", 0.5, 0, 0.5], ["Ru", "4h", 0, 0.2407, 0.5], ["Ru", "8l", 0, 0.2557, 0.17]], "relaxed_in": "r²SCAN", "starting_structure": "a calculated one from the Alexandria database"}, "values": {"magnetic_order": "antiferromagnetic", "kind_of_order_is_decided_in_this_method": true, "net_moment_μB_per_formula_unit": 0.0, "site_moments_μB": {"Nb1": [0.08, -0.08], "Nb2": [0.04, -0.04], "Mn": [3.96, -3.96], "Ru1": [0.3, -0.3], "Ru2": [0.23, -0.23]}, "list_of_orders": [{"order": "the ground state's order (spins opposed in none of the Mn–Mn pairs at 4.40 Å, none at 6.42 Å and all at 7.64 Å)", "energy_meV_per_magnetic_atom": -10.5}, {"order": "parallel spins", "energy_meV_per_magnetic_atom": 0}, {"order": "spins opposed in all of the Mn–Mn pairs at 4.40 Å, none at 6.42 Å and half at 7.64 Å", "energy_meV_per_magnetic_atom": 33}, {"order": "spins opposed in none of the Mn–Mn pairs at 4.40 Å, all at 6.42 Å and half at 7.64 Å", "energy_meV_per_magnetic_atom": 38}]}, "ground_state": {"method": "r²SCAN", "program": "dft", "energy_above_hull_meV_per_atom": 20}, "notes_on_the_results": {"notes": ["By their coarse meshes of k-points, the list's energies can be several meV off.", "Spins are parallel out to 6.43 Å, and opposed in all of the Mn–Mn pairs at 7.64 Å and in none at 7.79 Å. The spins form alternating (001) layers, 6.6 Å apart.", "This is the lowest state found from six collinear starts. The list's distances and energies, per Mn, are from rougher runs with fewer k-points, on the structure relaxed from parallel spins. With the two compared states relaxed and with the full k-points, this state lies 7.1 meV per Mn below parallel spins. The list leaves out further states, from +62 up."]}}